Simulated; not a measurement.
{"formula": "InCrTeO6", "space_group": "P-31c", "property": "lattice thermal conductivity", "of": {"temperature_K": 300}, "method": {"name": "the phonons' Boltzmann equation with three-phonon, four-phonon and isotope scattering but none by spins, and wave-like tunnelling between branches, on forces from r²SCAN+U", "program": "The DFT code, phono3py 4.13 and FourPhonon 1.3, with our own scripts for the force constants", "known_error": "In our test of r²SCAN near 300 K on 44 crystals that are bonded in three dimensions, it lay typically 13% above single crystals' measured values and 50% above polycrystals', and one in ten was off by a factor of 2. None of those was a metal or a magnet, or held hydrogen."}, "notes": ["The conductivity is a mean over directions, for the perfect lattice as it is at 0 K, whether or not that survives to this temperature.", "The force constants were fitted to the forces in 40 randomly displaced supercells, with Born charges found by perturbation theory with PBEsol+U, on the crystal as relaxed in that, with a U of 2.8 eV on Cr.", "The strongest bonds set the cubic forces' share, which says little of a loosely held atom.", "The carriers' medians are weighted by the heat that each mode carries, and that of the free path needn't be the product of the other two. These medians follow whichever modes still carry the heat, so more scattering can raise them.", "Branches are counted from the lowest at each wavevector.", "The phonons' mesh has 405 wavevectors, and a listed mode's share of the heat is that of all its equivalent wavevectors together. The modes nearest Γ also stand for the longer waves that the mesh misses, so their shares, and those of the lowest frequencies, depend on the mesh.", "Tunnelling between branches is in the conductivity, and is left out of the shares of the heat and of the medians.", "The crystal is taken as perfectly ordered, and any mixing of its elements on one kind of site, as in a solid solution, would usually lower the conductivity, and greatly if their masses differ widely.", "The heat capacity and the diffusivity too are the vibrations' alone.", "Wavevectors q are in the reciprocal axes of the conventional cell.", "The values leave out spin–orbit coupling.", "The remaining notes are on the crystal's structure and ground state.", "In our tests on oxides, the gap in r²SCAN with a U missed measured ones by 0.5 eV on average, and was about as often too wide as too narrow.", "r²SCAN+U can choose the wrong magnetic order, or give one to a crystal that really has none."], "values": {"conductivity_W_per_m_K": 17, "conductivity_by_axis_W_per_m_K": {"a": 19, "b": 19, "c": 15}, "isotopically_pure_conductivity_W_per_m_K": 18, "conductivity_in_100_nm_grains_W_per_m_K": 8.9, "conductivity_by_axis_within_one_100_nm_grain_W_per_m_K": {"a": 9.3, "b": 9.3, "c": 8.1}, "frequency_below_which_heat_is_carried_in_100_nm_grains_cm-1": {"50%": 101, "90%": 254}, "percent_of_heat_by_the_lowest_three_branches_in_100_nm_grains": 57, "lattice_thermal_diffusivity_mm2_per_s": 6.7, "isochoric_heat_capacity_MJ_per_m3_K": 2.6, "heat_carriers": {"median_free_path_nm": 85, "median_speed_km_per_s": 3.4, "median_lifetime_ps": 24, "percent_of_heat_capacity_that_carries_half_the_heat": 1.0}, "frequency_below_which_heat_is_carried_cm-1": {"50%": 74, "90%": 166}, "percent_of_heat_by_frequency_cm-1": {"0 to 50": 18, "50 to 100": 49, "100 to 150": 22, "150 to 200": 4, "200 to 250": 2, "250 to 300": 2, "over 300": 3}, "percent_of_heat_by_branch": {"1": 22, "2": 22, "3": 29, "4": 6, "5": 7, "6": 2, "7 to 54": 12}, "modes_that_carry_the_most_heat": [{"branch": 3, "at": "q = (1/9, 0, 0)", "equivalent_wavevectors": 6, "frequency_cm-1": 61, "speed_km_per_s": 7.1, "lifetime_ps": 71, "percent_of_heat": 11.3}, {"branch": 3, "at": "q = (1/9, 0, 1/5)", "equivalent_wavevectors": 12, "frequency_cm-1": 74, "speed_km_per_s": 6.5, "lifetime_ps": 27, "percent_of_heat": 6.0}, {"branch": 1, "at": "q = (1/9, 0, 1/5)", "equivalent_wavevectors": 12, "frequency_cm-1": 38, "speed_km_per_s": 3.3, "lifetime_ps": 92, "percent_of_heat": 5.4}, {"branch": 2, "at": "q = (1/9, 0, 0)", "equivalent_wavevectors": 6, "frequency_cm-1": 33, "speed_km_per_s": 3.9, "lifetime_ps": 81, "percent_of_heat": 3.9}, {"branch": 3, "at": "q = (0, 0, 1/5)", "equivalent_wavevectors": 2, "frequency_cm-1": 42, "speed_km_per_s": 5.7, "lifetime_ps": 85, "percent_of_heat": 2.8}, {"branch": 2, "at": "q = (1/9, 0, 1/5)", "equivalent_wavevectors": 12, "frequency_cm-1": 42, "speed_km_per_s": 3.7, "lifetime_ps": 36, "percent_of_heat": 2.6}, {"branch": 1, "at": "q = (1/9, 0, 2/5)", "equivalent_wavevectors": 12, "frequency_cm-1": 57, "speed_km_per_s": 3.1, "lifetime_ps": 62, "percent_of_heat": 2.6}, {"branch": 2, "at": "q = (2/9, −1/9, 1/5)", "equivalent_wavevectors": 6, "frequency_cm-1": 61, "speed_km_per_s": 3.4, "lifetime_ps": 79, "percent_of_heat": 2.0}], "heat_capacity_weighted_anharmonic_linewidth_percent_of_frequency": 0.76, "cubic_forces_at_classical_thermal_displacements_percent_of_harmonic": 13, "four_phonon_percent_of_heat_carrying_phonons_scattering": 3, "tunnelling_percent_of_conductivity": 2}, "structure": {"cell": {"a": 5.097, "c": 9.161}, "sites": [["In", "2b", 0, 0, 0], ["Cr", "2c", "1/3", "2/3", 0.25], ["Te", "2d", "2/3", "1/3", 0.25], ["O", "12i", 0.0077, 0.3594, 0.6351]], "relaxed_in": "r²SCAN+U (U = 1 eV on Cr)", "starting_structure": "a calculated one from the Open Quantum Materials Database"}, "ground_state": {"method": "r²SCAN+U", "program": "dft", "energy_above_hull_meV_per_atom": 13, "magnetic_order": "antiferromagnetic"}, "notes_on_the_results": {"notes": ["The forces are those of the antiferromagnetic state that was calculated, at 0 K. Its spins then have less symmetry than the crystal, so the fit averages the force constants over their domains, and misses the harmonic forces by 0.9%. Heat that the spins carry is left out, and so is their scattering of phonons. That scattering would lower the lattice's part, above all where the spins are disordered. In our test at 300 K, MnF₂, MnO and MnTe, and NiO and Fe₂O₃ with a U, came out at 0.7 to 1.4 times their measured conductivities, but Cr₂O₃ at 3.4 times.", "The conductivity would be 3% higher without four-phonon scattering, and unchanged in the relaxation-time approximation.", "Our own correction for the longest sound waves, which phono3py's mesh samples poorly, gives 15% of the conductivity.", "The grains' walls are taken to scatter every phonon. The conductivity in grains includes 0.31 W/(m K) of tunnelling, which was calculated again with the walls' scattering added to the modes' widths. The values by axis within one grain include tunnelling.", "By the fitted force constants, the lowest optical mode at Γ is 112 cm⁻¹, moving the atoms mostly perpendicular to c, with 49% of its kinetic energy on Te, 31% on O and 20% on Cr; and the lowest mode of the waves that double the cell, at A, is 65 cm⁻¹, moving the atoms mostly perpendicular to c, with 34% of its kinetic energy on Te, 27% on In, 24% on O and 14% on Cr. A mode can be low because its atoms are heavy, so these shares needn't show which atom is held most loosely.", "A separate calculation of its harmonic spectrum, by frozen waves, found no imaginary mode at its own wavevectors."]}, "run_times": {"this_property": ["Drawing of randomly displaced supercells: 2 s on 4 vCPUs (AMD EPYC).", "r²SCAN+U single point, 44 runs (spin-polarised): from 49 s (144 atoms, 4 k-points) to 3.6 min (180 atoms, 9 k-points) on 16 vCPUs, summing to 63 min.", "PBEsol+U single point (36 atoms, 24 k-points, spin-polarised): 23 s on 4 vCPUs (AMD EPYC).", "PBEsol+U single point (36 atoms, 90 k-points, spin-polarised): 17 s on 16 vCPUs (AMD EPYC).", "PBEsol+U relaxation (36 atoms, 24 k-points, spin-polarised, 6 steps): 20 s on 16 vCPUs (AMD EPYC).", "PBEsol+U single point with band energies, 2 runs (36 atoms, 90 k-points, spin-polarised): 21 s (bands at 10 k-points) and 47 s (bands at 47 k-points) on 16 vCPUs (AMD EPYC).", "PBEsol+U DFPT permittivity and Born charges with their ground state (36 atoms, 54 k-points, further k-points of its own for the field's response, spin-polarised): 2.5 min on 16 vCPUs (AMD EPYC).", "phono3py and FourPhonon, phonon Boltzmann transport with three-phonon scattering and randomly sampled four-phonon processes, after a fit of force constants to given forces (18 atoms, 405 three-phonon q-points): 4.1 min on 16 vCPUs (AMD EPYC).", "Together these used 19 vCPU-hours."]}}